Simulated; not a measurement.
{"formula": "ScZrCoRh", "space_group": "F-43m", "property": "plasma frequency and Fermi velocity", "method": {"name": "r²SCAN", "program": "The DFT code and BoltzTraP2 26.3.1", "known_error": "In our tests on 28 metals, its plasma frequencies missed the measured ones by 13% in the median and were mostly too high, most of all in the magnets Fe and FeSn, at 1.7 and 2.6 times the measured."}, "notes": ["BoltzTraP2 interpolated the bands from 120 irreducible k-points. The sums over the Fermi surface are at 300 K, without spin–orbit coupling. The plasma frequency is Drude's, unscreened. All electrons are taken to have one mean free path λ, which isn't calculated. Correlations that make electrons heavier are left out.", "These are the figures of the magnetic order that is given, and can change much with that order.", "The remaining notes are on the crystal's structure and ground state.", "r²SCAN puts the magnetic metals Cr, Fe and Co too low in energy beside many of their compounds, so one that has been made can seem unstable, most of all where that element is among its competing phases.", "r²SCAN can give a metal moments that are too large, or that the real one lacks, and can choose the wrong order."], "values": {"plasma_frequency_eV": 4.07, "rms_fermi_velocity_1e5_m_per_s": 5.37, "resistivity_times_mean_free_path_1e-16_ohm_m2": 16.6, "spin_polarisation_of_current_percent": 88}, "structure": {"cell": {"a": 6.448}, "sites": [["Sc", "4a", 0, 0, 0], ["Zr", "4b", 0.5, 0.5, 0.5], ["Co", "4c", 0.25, 0.25, 0.25], ["Rh", "4d", 0.75, 0.75, 0.75]], "relaxed_in": "r²SCAN", "starting_structure": "a calculated one from the Alexandria database"}, "ground_state": {"method": "r²SCAN", "program": "dft", "energy_above_hull_meV_per_atom": 57, "magnetic_order": "ferromagnetic"}, "notes_on_the_results": {"notes": ["The mean plasma frequency is 3.94 eV for the majority spin and 1.01 eV for the minority spin, which add in squares. In these sums the two spins have 0.32 and 0.05 states per eV and atom, with root-mean-square velocities of 5.58 and 3.70 × 10⁵ m/s. With one relaxation time, the current's spin polarisation is 88%, in favour of the majority spin."]}, "run_times": {"this_property": ["r²SCAN single point with band energies, 2 runs (4 atoms, 3,456 k-points, spin-polarised): 30 s (bands at 47 k-points) and 36 s (bands at 120 k-points) on 4 vCPUs (Intel Xeon).", "r²SCAN single point with band energies (4 atoms, 3,456 k-points, bands at 320 k-points, spin-polarised): 12 s on 16 vCPUs (AMD EPYC).", "BoltzTraP2, band interpolation and Boltzmann transport, 2 runs (4 atoms): 8 s (6 bands, 47 irreducible k-points) and 8 s (7 bands, 120 irreducible k-points) on 4 vCPUs (AMD EPYC).", "Together these used 8.7 vCPU-minutes."]}}